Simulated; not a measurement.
{"formula": "Cu3PS4", "space_group": "Pmn2_1", "property": "relaxed structure and ground state", "method": {"name": "r²SCAN", "program": "dft", "in_general": "The crystal is relaxed with density functional theory in a plane-wave PAW code, using r²SCAN, a meta-GGA functional, with spin. DFT starts from a learned potential's guess (PET-MAD or PET-OMat) where that lies near the starting structure, and from the starting structure too where the guess goes far. A few collinear magnetic orders are tried wherever a moment survives, and the relaxation keeps the starting symmetry unless such an order lowers it. All this is at 0 K, for perfectly ordered crystals, without zero-point energy, spin–orbit coupling, a Hubbard U or long-range dispersion forces."}, "values": {"volume_Å3_per_atom": 17.14, "density_g_per_cm3": 4.24, "formation_energy_eV_per_atom": -0.372, "cohesive_energy_eV_per_atom": 3.73, "band_gap_eV": 1.39, "least_direct_gap_eV": 1.45, "magnetic_order": "none"}, "structure": {"cell": {"a": 7.22, "b": 6.291, "c": 6.038}, "sites": [["Cu", "2a", 0, 0.1514, 0], ["Cu", "4b", 0.2471, 0.3248, 0.4924], ["P", "2a", 0, 0.8256, 0.5027], ["S", "2a", 0, 0.1355, 0.6231], ["S", "2a", 0, 0.8213, 0.158], ["S", "4b", 0.2372, 0.668, 0.6183]], "relaxed_in": "r²SCAN", "starting_structure": "a measured one from the Crystallography Open Database", "before_relaxation": {"space_group": "Pmn2_1", "cell": {"a": 7.282, "b": 6.339, "c": 6.075}, "sites": [["Cu", "2a", 0, 0.1475, 0], ["Cu", "4b", 0.2456, 0.3216, 0.489], ["P", "2a", 0, 0.8234, 0.5016], ["S", "2a", 0, 0.1281, 0.6193], ["S", "2a", 0, 0.8175, 0.1601], ["S", "4b", 0.233, 0.668, 0.6119]]}}, "measured": ["Measured at an unlisted temperature: a = 7.282 Å, b = 6.339 Å and c = 6.075 Å (Zeitschrift für Kristallographie 217, 51, 2002; COD 8104123). The relaxed volume is 2.2% smaller. In the measured cell, the relaxed fractional coordinates put every atom within 0.05 Å of its measured place."], "notes_on_the_results": {"notes": ["Relaxed Cu₃PS₄: space group Pmn2_1, 16 atoms in the primitive cell, 17.14 Å³ per atom, 4.24 g/cm³", "Neighbours: Cu1 has 4 S (1 at 2.28, 1 at 2.29 and 2 at 2.32 Å) [CuS₄ tetrahedron]. Cu2 has 4 S (1 at 2.26, 1 at 2.28 and 2 at 2.29 Å) [CuS₄ tetrahedron, angles 105 to 114°]. P has 4 S (2 at 2.08 and 2 at 2.10 Å). S1 has 1 P at 2.08 Å and 3 Cu (1 at 2.28 and 2 at 2.29 Å). S2 has 1 P at 2.08 Å and 3 Cu (2 at 2.28 and 1 at 2.29 Å). S3 has 1 P at 2.10 Å and 3 Cu (1 at 2.26, 1 at 2.29 and 1 at 2.32 Å). The shortest Cu–Cu distance is 3.51 Å.", "Formation energy: −0.372 eV per atom, from fcc Cu (space group Fm-3m), black P (space group Cmce; measured enthalpies usually start from red P or else from white P, which lies higher) and orthorhombic S₈ (space group Fddd).", "Magnetism: no moments survive from a start with parallel spins.", "Band gap (r²SCAN): 1.39 eV, indirect, from the zone-boundary point k = (0, 0.5, 0) to a point near k = (0, 0, 0.4). The least direct gap is 1.45 eV, at Γ. Here k is in the reciprocal axes of the conventional cell."]}, "run_times": {"this_calculation": ["r²SCAN single point, 2 runs (16 atoms): 15 s (36 k-points, spin-polarised) and 17 s (150 k-points) on 4 vCPUs (AMD EPYC).", "r²SCAN relaxation (16 atoms, 36 k-points, 5 steps): 13 s on 4 vCPUs (AMD EPYC).", "r²SCAN single point with band energies (16 atoms, 36 k-points, bands at 73 k-points): 7 s on 16 vCPUs (AMD EPYC).", "r²SCAN single point with band energies (16 atoms, 36 k-points, bands at 27 k-points): 14 s on 4 vCPUs (AMD EPYC).", "Together these used 5.8 vCPU-minutes."]}}